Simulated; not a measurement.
{"film": "amorphous In–Ga–Zn oxide (In:Ga:Zn = 5:1:3)", "defect": "an oxygen vacancy", "method": "Plane-wave PAW DFT in VASP 6.6.1, with the potentials In_d, Ga_d_GW, Zn, O and H, at 450 eV, in a periodic amorphous cell of about 72 metal atoms, made self-consistent at the one k-point (¼, ¼, ¼). Each run begins with a rough one in PBEsol, which in a charged cell gives a BRMIX warning, as it starts from neutral atoms. Every run is a single point at a structure that r²SCAN relaxed in our DFT code, in a cell that a learned potential had quenched. A defect's structure is a minimum from a search about one site. It needn't be the lowest there, nor its charge the stable one. The cell has one defect for about 100 O, and a uniform background cancels any charge. Its O are matched to the perfect film's by the least movement, which also names any vacant site, and a distance from the defect is from the nearest of that site and its H. r²SCAN and LAK are meta-GGAs, and HSE06 is a screened hybrid. A shift is a core electron's binding energy, as XPS sees it, less its element's mean in the perfect cell. An initial-state shift has no hole, and is that of the depth of r²SCAN's 1s level, for the metals too. A shift with the hole comes from the cost in total energy of taking an electron from one atom's O 1s, In 3d, Ga 2p or Zn 2p shell and out of the cell, while the valence electrons relax, without spin, and the atoms and the other core electrons are held. That cost less the 1s level's depth is set against its mean over eight O, or two atoms of that metal, drawn at random from the perfect cell, and the difference is added to the initial-state shift. A defect's cell is aligned with the perfect one on the levels of the half of the atoms that lie furthest from the defect. The atoms described are any hydroxyl's O, the nearest metal to any H on metal and, where electrons are trapped, the nearby metal or pair of metals whose spheres gain most s electrons in r²SCAN. Beside an H, those must also match the metals that hold the electrons in our DFT code. If that leaves no O or no metal, the most changed one is added, which is that within 4 Å whose 1s level the defect moves most, up or down. In, Ga and Zn count as bonded to O within 2.65, 2.35 and 2.5 Å, and to H within 2.45, 2.2 and 2.25, and H to O within 1.3.", "film's_making": "The film is modelled by 6 cubic, periodic and stoichiometric cells of 168 atoms, with no surface and no hydrogen of their own. A learned potential cooled each from a melt, at 10 K/ps from 1,900 to 700 K, at no pressure. 2 more of this film's cells were dropped for beginning to crystallise. r²SCAN relaxed the cells to zero pressure, though a cube keeps a shear stress of about 1 GPa, and aged them: it put a vacancy (neutral, and +2) or a proton at each O, or a hydride beside each metal atom, relaxed, undid that and relaxed again, and kept any form that was over 0.04 eV lower with no O–O or metal–metal bond. A wider search can still find lower ones. A sputtered or ALD film isn't made so, and its structure may differ.", "known_errors": "An initial-state shift can have the wrong sign beside a defect: in our first 450 or so defects, r²SCAN's hole added 0.4 to 1.0 eV at a hydroxyl, and took 0.3 to 1.0 eV from a metal with trapped electrons, 0.2 ± 0.1 from a hydride's metal and 0.1 ± 0.2 from an O beside a vacancy. Beside a charged defect that was alone, with no free carriers, the shifts would be roughly 0.2 eV higher for each positive charge and lower for each negative one, which can be 100% of them, and that isn't added. The few drawn atoms leave the zero of the shifts with a hole unsure by about 0.04 eV, or 8% of a shift of 0.5 eV. In five defects' cells, a cutoff of 600 eV or four k-points moved r²SCAN's shifts by at most 0.01 eV, or 2% of their mean size. Between gases, such shifts were within about 5% of those of PySCF with all electrons, though each metal had only two or three gases. No larger cell was tried, and no second code has repeated a film.", "lab_check": "Against hydroxyls' measured O 1s shifts in eight crystalline hydroxides and oxyhydroxides, r²SCAN's were 14% (0.16 eV) off on average, mostly too small, which passes our bar of 25%. LAK's and HSE06's were 12% off. In amorphous InGaZnO₄, ZnGa₂O₄ and ZnAl₂O₄, seven separations of O 1s from a metal's line, less the same in that metal's own oxide, were 92% (0.23 eV) off in r²SCAN, which misses that bar, though the sources themselves scatter by 0.1 to 0.3 eV. The shifts of metal–metal bonds in GaSe and InSe had the right sign and were 33% too small, but are too few for a test. No shift at a vacancy or a hydride was checked.", "series": "XPS shifts: oxygen vacancies in amorphous In–Ga–Zn oxide (In:Ga:Zn = 5:1:3)", "cell": {"name": "cell 5, site 89", "atoms_with_no_defect": "In40 Ga8 Zn24 O96", "side_Å": 12.97, "film's_density_g/cm³": 6.31}, "charge": "+2", "metals_about_the_vacant_site_in_the_perfect_film": "In2Zn2", "atoms_within_4_Å_of_the_defect_or_described_below,_by_their_numbers_in_this_cell,_xyz_in_Å": "the vacant site: 0.00 0.00 0.00; Zn 66: 0.30 1.35 -1.09; O 92: -0.33 -1.72 0.42; O 129: 1.83 0.25 -0.73; O 148: -1.52 1.08 -0.77; Zn 58: -1.39 -1.01 -1.06; In 23: 1.76 -1.54 0.27; In 5: -0.51 -0.51 2.24; O 163: 1.57 -0.95 2.41; O 162: -1.73 1.27 2.20; Ga 44: -2.64 1.60 0.61; O 108: 2.24 1.64 1.66; O 80: -0.68 -2.10 -2.58; O 147: 1.57 2.84 -1.04; O 116: 0.07 1.52 -3.06; Ga 40: 2.91 1.85 -0.05; O 154: -2.43 -1.47 2.00; O 150: 2.42 -2.25 -1.71; Zn 65: 2.91 -0.39 -2.38; O 103: -3.23 -1.67 -1.16; Zn 52: -1.98 1.95 -2.73; In 18: -0.39 -0.36 -3.90", "about_this_form": ["A wider search in r²SCAN has since found a lower form at this site and charge.", "The film doesn't go back once this defect is undone, so its changes include a lasting rearrangement."], "atoms": [{"line": "O 1s of atom 92", "is": "the most changed O within 4 Å", "neighbours_(and_how_many_O_each_metal_has)": "Zn at 1.95 Å (4 O), In at 2.10 Å (5 O), In at 2.20 Å (5 O), In at 2.37 Å (6 O)", "from_the_defect_Å": 1.8, "in_the_perfect_film": "Zn at 2.00 Å (4 O), In at 2.18 Å (6 O), In at 2.22 Å (6 O), In at 2.25 Å (5 O)", "moved_from_there_Å": 1.13, "initial-state_shift_in_r²SCAN_eV": 0.34, "of_which_the_change_from_the_perfect_film_eV": 0.82, "shift_with_the_hole_eV": {"r²SCAN": 0.17, "LAK": 0.18, "HSE06": 0.19}}, {"line": "Zn 2p of atom 65", "is": "the most changed metal within 4 Å", "neighbours": "O at 2.01, 2.03, 2.05, 2.08, 2.39 and 2.40 Å; nearest metal In at 3.11 Å", "from_the_defect_Å": 3.78, "in_the_perfect_film": "O at 1.91, 1.91, 2.04 and 2.15 Å; nearest metal In at 3.14 Å", "moved_from_there_Å": 0.34, "initial-state_shift_in_r²SCAN_eV": -0.19, "of_which_the_change_from_the_perfect_film_eV": -0.53, "shift_with_the_hole_eV": {"r²SCAN": -0.09, "LAK": -0.03, "HSE06": -0.1}}], "other_atoms_within_4_Å": {"columns": "the atom (and its neighbours), its distance from the defect in Å, its initial-state shift in r²SCAN, and the change in that from the perfect film, in eV", "rows": ["Zn 66 (4 O) 1.76 0.32 0.05", "O 129 (InGaZn2) 1.98 0.15 -0.47", "O 148 (GaZn3) 2.02 0.78 0.14", "Zn 58 (4 O) 2.02 0.31 0.10", "In 23 (5 O, was 6 O) 2.35 0.19 0.06", "In 5 (5 O) 2.36 0.26 -0.06", "O 163 (In4) 3.03 0.22 -0.05", "O 162 (In2GaZn, was InGaZn) 3.07 0.53 0.05", "Ga 44 (4 O) 3.15 0.35 0.39", "O 108 (In2Ga) 3.23 -0.22 -0.37", "O 80 (In3Zn) 3.40 -0.04 0.04", "O 147 (InGaZn2) 3.41 0.51 -0.32", "O 116 (In2Zn2) 3.41 -0.10 -0.01", "Ga 40 (5 O, was 4 O) 3.44 -0.10 -0.30", "O 154 (In4) 3.47 0.05 0.03", "O 150 (In2Zn2) 3.72 0.05 -0.17", "O 103 (In2Zn2) 3.81 -0.23 -0.06", "Zn 52 (5 O) 3.90 -0.13 -0.06", "In 18 (5 O) 3.93 -0.14 0.06"]}, "initial-state_shifts_in_r²SCAN_of_the_cell's_95_O": {"mean_change_from_the_perfect_film_of_the_12_within_4_Å_eV": -0.03, "greatest_eV": {"here": 0.92, "at_the_same_sites_in_the_perfect_film": 0.98}, "number_over_+0.8_eV": {"here": 1, "at_the_same_sites_in_the_perfect_film": 2}}, "rough_addition_to_the_shifts_beside_the_defect_if_it_were_alone,_with_no_background_or_free_carriers,_as_a_point_charge_in_the_film's_calculated_static_permittivity_eV": 0.36, "mean_seconds_for_one_hole_on_16_vCPUs,_with_the_last_two_starting_from_r²SCAN's_orbitals": {"the start in PBEsol": 266, "r²SCAN": 443, "LAK": 566, "HSE06": 2704}, "run_times": ["r²SCAN ground state, with core levels and field gradients, in VASP, 2 runs (167 to 168 atoms): 644 to 848 s each on 16 vCPUs (AMD EPYC, Intel Xeon).", "single points with a core hole in r²SCAN, then LAK, then HSE06, in VASP, 2 runs (167 atoms): 3,846 to 4,118 s each on 16 vCPUs (AMD EPYC).", "LAK ground state, with core levels and field gradients, in VASP (167 atoms): 1,031 s on 16 vCPUs (AMD EPYC).", "HSE06 ground state, with core levels and field gradients, in VASP (167 atoms): 3,669 s on 16 vCPUs (AMD EPYC)."]}